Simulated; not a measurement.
{"formula": "Pd0.254Ag0.746", "space_group": "Fm-3m", "property": "random alloy", "of": {"alloy": "Pd1-xAgx", "x": 0.746}, "method": {"name": "r²SCAN on a special quasirandom cell of 63 atoms, at 0 K and without the entropy of mixing", "program": "The DFT code, and icet 4.0 for the arrangement", "known_error": "In our tests on eight alloys of two metals, the mixing energy missed the measured or fitted one by 17 meV per atom on average, and by 48 in Cu–Au."}, "notes": ["The cell's spins were started in the ferromagnetic order that was found for Pd. No other start was tried, so a lower state may exist, and a real alloy's spins may be disordered. The mixing energy is taken from each end member's own lowest state, which for Ag has no moments.", "The distances are means over each shared site's 12 nearest atoms.", "The formation energy is relative to fcc Ag and fcc Pd (ferromagnetic in r²SCAN, unlike the real metal; the moments lower it by about 10 meV per atom).", "Our list of phases has no other structure of this formula, so none was compared."], "structure": {"cell": {"a": 4.048}, "sites": [[{"Pd": 0.254, "Ag": 0.746}, "4a", 0, 0, 0]], "relaxed_in": "r²SCAN", "starting_structure": "one between the relaxed Pd and Ag, both begun in the structure of Pd, which is a measured one from the Crystallography Open Database"}, "values": {"mixing_energy_meV_per_atom": -60.0, "interaction_parameter_eV_per_shared_site": -0.317, "formation_energy_eV_per_atom": -0.058, "net_spin_moment_μB_per_atom": 0.0, "density_g_per_cm3": 10.76, "volume_Å3_per_atom": 16.58, "volume_above_vegards_law_percent": -0.6, "mean_nearest_neighbour_distances_Å": {"Pd–Pd": 2.85, "Pd–Ag": 2.85, "Ag–Ag": 2.87}}, "ground_state": {"method": "r²SCAN", "program": "dft", "energy_above_hull_meV_per_atom": 17}, "notes_on_the_results": {"notes": ["Among measured and predicted phases the hull is of PdAg3 (P4/mmm) and Pd4Ag5 (C2/m), and lies 77 meV per atom below the end members in this structure, from which the mixing energy is taken.", "The mixing energy takes the end members on their usual meshes, and would be −58.3 meV per atom with them on the cell's own k-points. In our tests on small cells of metals, the k-points left errors of up to 4 meV per atom in the mixing energy.", "The cell ended with next to no moment.", "The structure is the supercell's average, in Pd's symmetry, and the atoms lie up to 0.07 Å from its sites. A learned potential took the relaxation's first steps, and DFT finished it."]}, "run_times": {"this_property": ["r²SCAN single point, 14 runs: from 1 s (1 atom, 15×15×15 k-mesh, light settings) to 44 s (1 atom, 6,300 k-points, spin-polarised) on 4 vCPUs, summing to 2.7 min.", "r²SCAN single point (63 atoms, 100 k-points): 38 min on 16 vCPUs (AMD EPYC).", "r²SCAN relaxation, 5 runs (1 atom): from 3 s (17×17×17 k-mesh, 4 steps) to 19 s (24×24×24 k-mesh, spin-polarised, 4 steps) on 4 vCPUs, summing to 45 s.", "r²SCAN relaxation, 2 runs (63 atoms, 48 k-points, spin-polarised, 4 steps): 2.5 to 3.2 h each on 16 vCPUs (AMD EPYC).", "r²SCAN single point with band energies, 2 runs (1 atom): 2 s (14×14×14 k-mesh, bands at 376 k-points) and 10 s (24×24×24 k-mesh, bands at 413 k-points, spin-polarised) on 4 vCPUs (Intel Xeon).", "The learned potential PET-MAD, first guess at the structure, which DFT may not use (1 atom): 12 s on 4 vCPUs (Intel Xeon).", "The learned potential PET-OMat, relaxations of the shaken end members, with the choice of their supercell (63 atoms): 37 s on 4 vCPUs (Intel Xeon).", "icet and the learned potential PET-OMat, search for a special quasirandom structure, and its relaxation to start DFT from (63 atoms): 30 s on 4 vCPUs (Intel Xeon).", "Together these used 101 vCPU-hours.", "Its runs, timed or not, include those on its pure end members."]}}